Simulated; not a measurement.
{"formula": "Mo2N", "space_group": "I4_1/amd", "property": "dilute substitutional solute", "of": {"solute": "Co"}, "method": {"name": "r²SCAN supercell, relaxed in a fixed cell and corrected for its strain", "program": "dft", "known_error": "In pure non-magnetic metals, plain r²SCAN missed 22 measured heats of solution by 0.13 eV on average and up to 0.5, 32 changes of volume by 0.6 Å³ and up to 3.8, with transition metals' the worst, and 18 bindings with a vacancy by 0.07 eV and up to 0.2, and all three heats at saturation were 0.3 to 0.7 eV too high; no compound was checked."}, "notes": ["One atom of Co took the place of one of Mo or N in a supercell of 72 atoms that repeats every 9.9 Å, and the atoms were relaxed in the fixed cell. Each of two unlike sites was calculated.", "No site between the atoms was calculated. Each relaxation kept its starting symmetry, so a lower form with less would have been missed. Zero-point motion and the entropy of vibrations are left out.", "The remaining notes are on the crystal's structure and ground state.", "A real form can lie above another if it is made at high pressure or temperature. DFT can also misrank two forms, as r²SCAN puts rutile above anatase, and hcp Co above bcc."], "caution": "The crystal's structure or ground state is in some doubt; see the notes after the results.", "values": {"replaces": "Mo", "heat_of_solution_from_its_element_eV": 0.7, "chemical_potential_of_the_replaced_atom_for_that_heat_from_its_element_eV": 0.0, "heat_of_solution_at_saturation_eV": 0.7, "change_of_volume_Å3_per_solute_atom": -2.5, "solute_moment_μB": 1.7}, "structure": {"origin_choice": 2, "cell": {"a": 4.256, "c": 7.922}, "sites": [["Mo", "8e", 0, 0.25, 0.1386], ["N", "4a", 0, 0.75, 0.125]], "relaxed_in": "r²SCAN", "starting_structure": "a measured one from the Crystallography Open Database"}, "ground_state": {"method": "r²SCAN", "program": "dft", "energy_above_hull_meV_per_atom": 44, "magnetic_order": "none"}, "notes_on_the_results": {"notes": ["Its heat of solution on Mo is 0.70 eV, counted from ferromagnetic fcc Co (space group Fm-3m, lower in r²SCAN than its usual form). That is for the growth of the host that favours the solute most, with a chemical potential, counted from the element at 0 K, of 0.00 eV for Mo, in equilibrium with solid Mo₅N₆ (structure by analogy). It would be 3.30 eV on N, in the growth that favours each. None of the compounds of Co that were calculated would form first in that growth, so the heat at saturation is the same. The higher that is, the less dissolves. The host lies 44 meV per atom above its competing phases, which set the chemical potentials. Its own atoms' are on average that much higher, and one element's may be several times that, which would shift the heats. r²SCAN puts the magnetic metal Co too low in energy beside many of its compounds, so a heat that is counted from it may be some tenths of an eV too high, above all where the solute loses its moment.", "Relaxing moves the nearest atoms: 3 N by 0.05 to 0.18 Å inwards. By the cell's stress and the host's bulk modulus, each atom of Co would shrink the crystal by 2.5 Å³, or 21% of a mean atom's volume. The Co has a moment of 1.66 μB. A real solute's may fluctuate or be screened, which this calculation can't show, and its size and heat depend on it.", "The remaining notes are on the crystal's structure and ground state.", "Another structure of this formula, one built by analogy with a form of Tc₂N, in space group P6_3/mmc, lies 25 meV per atom below the crystal."]}, "run_times": {"this_property": ["Choice of a supercell: 2 s on 16 vCPUs (Intel Xeon).", "r²SCAN single point, 8 runs: from 18 s (6 atoms, 2,160 k-points) to 5.7 min (72 atoms, 180 k-points) on 16 vCPUs (AMD EPYC), summing to 22 min.", "r²SCAN single point (72 atoms, 180 k-points, spin-polarised): 7.2 min on 32 vCPUs (AMD EPYC).", "r²SCAN relaxation in a fixed cell, 5 runs (72 atoms, 3×3×3 k-mesh): from 2.7 min (8 steps) to 8.9 min (22 steps) on 16 vCPUs (AMD EPYC), summing to 24 min.", "Together these used 16 vCPU-hours.", "Its runs, timed or not, include those on the perfect crystal, but not any shared ones behind its elements' energies and its competing phases."]}}